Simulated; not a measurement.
{"formula": "LaMgON", "space_group": "Pca2_1", "property": "effective masses", "method": {"name": "r²SCAN without spin–orbit coupling or phonons, as the bare bands' conductivity masses, averaged over each edge's carriers at 300 K", "program": "The DFT code and BoltzTraP2 26.3.1", "known_error": "In our tests against HSE06 with spin–orbit coupling, r²SCAN's mean masses were 8% off for the electrons of 12 semiconductors and 13% off for the holes of nine, which were mostly too light."}, "notes": ["A carrier's mass is the harmonic mean over directions.", "The distance to the next band is the least at one k-point, among the states within 0.1 eV of the edge.", "Coordinates of k are in the reciprocal axes of the conventional cell.", "The remaining notes are on the crystal's structure and ground state.", "The gap in r²SCAN is typically 20 to 30% too narrow, by our tests."], "values": {"electron_mass_mₑ": 1.1, "electron_masses_by_direction_mₑ": {"along c": 0.7, "along a": 0.83, "along b": 31}, "electron_density_of_states_mass_mₑ": 1.9, "effective_density_of_conduction_states_at_300_K_per_cm3": 6.6e+19, "conduction_bottom_at": "zone-boundary point k = (0, 0.5, 0)", "distance_to_the_next_conduction_band_eV": 0.29, "hole_mass_mₑ": 0.97, "hole_masses_by_direction_mₑ": {"along c": 0.38, "along a": 3.2, "along b": 7.6}, "hole_density_of_states_mass_mₑ": 1.8, "effective_density_of_valence_states_at_300_K_per_cm3": 6.3e+19, "valence_top_at": "Γ", "distance_to_the_next_valence_band_eV": 0.03}, "structure": {"cell": {"a": 5.748, "b": 8.114, "c": 5.39}, "sites": [["La", "4a", 0.0286, 0.1527, 0], ["Mg", "4a", 0.0659, 0.6023, 0.0156], ["O", "4a", 0.1163, 0.5799, 0.3775], ["N", "4a", 0.0457, 0.1484, 0.473]], "relaxed_in": "r²SCAN", "starting_structure": "a calculated one from the Open Quantum Materials Database"}, "ground_state": {"method": "r²SCAN", "program": "dft", "energy_above_hull_meV_per_atom": 87, "magnetic_order": "none"}, "run_times": {"this_property": ["r²SCAN single point with band energies (16 atoms, 36 k-points, bands at 50 k-points): 37 s on 4 vCPUs (AMD EPYC).", "r²SCAN single point with band energies, 5 runs (16 atoms, 36 k-points): from 17 s (bands at 173 k-points) to 28 s (bands at 320 k-points) on 16 vCPUs (AMD EPYC), summing to 2.0 min.", "BoltzTraP2, band interpolation and Boltzmann transport (16 atoms, 8 bands, 703 irreducible k-points): 22 s on 4 vCPUs (AMD EPYC).", "Together these used 36 vCPU-minutes."]}}